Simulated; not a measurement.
{"formula": "KSnCl2F", "space_group": "P2_1/m", "property": "band gap", "method": {"name": "HSE06, without phonons or spin–orbit coupling, but for the values that name the coupling", "program": "dft", "known_error": "In our tests on 31 oxides and halides of Zn, Cd, Ga, In, Ge, Sn or Sb, HSE06's gap was nearly always narrower than the measured one, by 0.55 eV on average."}, "notes": ["HSE06's band edges were sought on its k-mesh, at points where the ground state's bands lie at or near their edges, and where its own levels pointed to a narrower gap. So a place that symmetry doesn't fix is usually taken from those bands, and is only rough.", "The change that spin–orbit coupling makes to the gap is from HSE06 made self-consistent with it.", "Coordinates of k are in the reciprocal axes of the conventional cell."], "values": {"band_gap_eV": 3.96, "gap_type": "indirect", "valence_top_at": "near k = (0.52, 0.21, −0.47)", "conduction_bottom_at": "zone-boundary point k = (0.5, 0, −0.5)", "least_direct_gap_eV": 4.26, "least_direct_gap_at": "near k = (0.49, 0, −0.4)", "band_gap_with_spin_orbit_eV": 3.93, "least_direct_gap_with_spin_orbit_eV": 4.23}, "structure": {"cell": {"a": 7.565, "b": 4.087, "c": 8.15, "beta": 107.07}, "sites": [["K", "2e", 0.1691, 0.25, 0.3736], ["Sn", "2e", 0.6425, 0.25, 0.1691], ["Cl", "2e", 0.1233, 0.25, 0.8745], ["Cl", "2e", 0.5326, 0.25, 0.6935], ["F", "2e", 0.8231, 0.25, 0.4114]], "relaxed_in": "r²SCAN+rVV10", "starting_structure": "a calculated one from the Alexandria database"}, "ground_state": {"method": "r²SCAN+rVV10", "program": "dft", "energy_above_hull_meV_per_atom": 0, "band_gap_eV": 3.43, "band_gap_with_spin_orbit_eV": 3.4, "magnetic_order": "none"}, "run_times": {"this_property": ["HSE06 single point with band energies, 2 runs (10 atoms): 7 s (16 k-points, bands at 3 k-points) and 11 s (30 k-points, bands at 8 k-points) on 16 vCPUs (AMD EPYC).", "HSE06+SOC single point with band energies (10 atoms, 16 k-points, bands at 3 k-points): 69 s on 16 vCPUs (Intel Xeon 6975P-C).", "Together these used 23 vCPU-minutes."]}}